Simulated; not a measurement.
{"formula": "Sr2MgH6", "space_group": "P-3m1", "property": "point defect", "of": {"defect": "Li on Mg's site"}, "method": {"name": "DD-RSH-CAM supercell at one k-point, with the atoms held where r²SCAN left them after a search in PBEsol, and corrected for its size", "program": "VASP 6.6.1, with our DFT code for the band gap and the permittivities, and pydefect 0.10.1 for the correction", "known_error": "Four deep acceptors' levels were 0.4 to 1.2 eV deeper than measured."}, "notes": ["Charges from +1 to −1 were calculated, in a supercell of 54 atoms whose images lie 9.5 Å apart. There, at one mean-value k-point, away from Γ, VASP relaxed ten defect structures with PBEsol, and then, with r²SCAN, the best at each charge that the defect held. A relaxation stops, often at its first step in the second functional, once it is predicted to gain under 4 meV more in the first or 8 meV in the second, and that gain is counted. One that runs out of steps may have up to 50 meV left. The size correction (after Kumagai and Oba) uses a static permittivity of 11.9 to 17.2 by axis.", "VASP then ran DD-RSH-CAM on four of the defect's structures and on the perfect cell, with the atoms held. Those are the states that were stable in r²SCAN or might become so, and the hybrid hasn't tested any other charge. The valence-band top is the perfect cell's highest level, moved by r²SCAN's step from its k-point to the true top, and the gap of 4.6 eV is DD-RSH-CAM's by our DFT code. DD-RSH-CAM's share of exact exchange falls from 100% at short range to 23% at long range, which is the inverse of the crystal's electronic permittivity, and is half way between at 0.4 Å.", "This Li has no valence electron left to give once the defect's charge is −1, so at +1 the further holes are on the host's atoms. Only the nearest neighbours are listed, so longer bonds may be left out.", "The remaining notes are on the crystal's structure and ground state.", "The gap in r²SCAN is typically 20 to 30% too narrow, by our tests."], "structure": {"cell": {"a": 5.471, "c": 4.187}, "sites": [["Sr", "2d", "1/3", "2/3", 0.2636], ["Mg", "1a", 0, 0, 0], ["H", "6i", 0.1767, 0.8233, 0.7652]], "relaxed_in": "r²SCAN", "starting_structure": "a calculated one from the Materials Project"}, "values": {"host_band_gap_eV": 4.56, "stable_charges": [1, -1], "transition_levels": [{"charges": "+1/-1", "above_valence_band_eV": 2.02, "below_conduction_band_eV": 2.55}]}, "ground_state": {"method": "r²SCAN", "program": "our DFT code", "energy_above_hull_meV_per_atom": 5, "magnetic_order": "none"}, "notes_on_the_results": {"notes": ["As the Fermi level rises through the gap, the defect's charge goes from +1 to −1. (+1/−1) lies 2.02 eV above the valence-band top and 2.55 eV below the conduction-band bottom. It takes more than one electron at once (negative U), and there the charge 0 lies 0.91 eV higher.", "Counting from the valence-band top, the study from r²SCAN's energies, in HSE06's gap of 3.7 eV, has (+1/−1) at 1.46 eV. That puts (+1/−1) 2.26 eV below HSE06's conduction-band bottom.", "At a charge of −1, it has 6 H at 1.97 to 2.00 Å, where Mg had 6 H at 1.94 Å. At a charge of +1, it has 6 H at 1.81 to 2.06 Å, where Mg had 6 H at 1.94 Å, and lies 0.3 Å off the site, and 2 H atoms have moved 0.9 to 1.0 Å off their sites, and two H have formed a bond of 0.76 Å."]}, "run_times": {"this_property": ["Our DFT code, r²SCAN DFPT permittivity and Born charges with their ground state (9 atoms, 150 k-points, further k-points of its own for the field's response): 8 s on 16 vCPUs (AMD EPYC).", "Our DFT code, RPA@r²SCAN dielectric matrix at one q-point with its ground state (9 atoms, 9 k-points, 974 empty bands, 150 eV screening cutoff): 10 s on 16 vCPUs (Intel Xeon).", "Our DFT code, DD-RSH-CAM single point (9 atoms, 60 k-points): 10 s on 16 vCPUs (Intel Xeon).", "Our DFT code, DD-RSH-CAM's screened stand-in single point with band energies (9 atoms, 60 k-points, bands at 2 k-points): 12 s on 16 vCPUs (Intel Xeon).", "Our DFT code, r²SCAN single point (9 atoms, 150 k-points): 7 s on 4 vCPUs (Intel Xeon).", "Our DFT code, HSE06 single point with band energies (9 atoms, 60 k-points, bands at 2 k-points): 7 s on 16 vCPUs (Intel Xeon).", "Our DFT code, r²SCAN single point with band energies (9 atoms, 189 k-points, bands at 4 k-points): 6 s on 4 vCPUs (Intel Xeon).", "Our DFT code, r²SCAN DFPT Γ-point phonons, permittivity and Born charges with their ground state (9 atoms, 150 k-points, further k-points of its own for the field's response): 10 s on 16 vCPUs (AMD EPYC).", "pydefect, finite-size charge corrections, 16 runs: 2 to 3 s each on 4 vCPUs, summing to 42 s.", "Its runs, timed or not, include those on the perfect crystal, and the semilocal search for the defect's structures."]}}